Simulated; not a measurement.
{"material": "amorphous Si₇₅Al₂₅ oxynitride with 13% N", "family": "silicate glasses and oxynitrides", "design": {"base": "Si", "second": "Al", "second_percent": 25, "third": null, "third_percent": 0, "fourth": null, "fourth_percent": 0, "nitrogen": 13}, "nominal_atomic_percent": {"Al": 9.06, "N": 8.29, "O": 55.48, "Si": 27.17}, "method": "One cell of this glass, which learned potentials quenched from the melt and DFT then relaxed. One cell's values scatter about the glass's. Springs kept the hot anions from pairing. So fast a quench leaves more disorder than a real glass has, and the composition may really crystallise or unmix. VASP then calculated the cells in r²SCAN+rVV10 at one k-point, without spin. A cell counts as relaxed if no force is over 0.15 eV/Å. A learned potential proposes how the ions follow a strain or a field, and directions in which it slides are pinned. That can leave one cell's modulus a fifth too high. The moduli are Voigt's averages, an upper bound. Neighbours are counted within 1.32 times the cation's usual distance to its three nearest anions, and their means are over the cations. The mean bond length averages each kind of bond's median. The formation energy is from the elements' crystals and molecules, whose runs had their own cutoff and k-meshes, with no correction. The electrons' responses are plain r²SCAN's. The spectrum is of independent electrons on a finer mesh, with the empty bands raised by HSE06's shift. Tauc's line is fitted where α is 30,000 to 200,000 per cm, and no gap is given where it ends well below the cells' lowest transitions. The index is at 633 nm, from ε∞ in a finite field, with that spectrum's dispersion.", "check_against_measurements": {"summary": "Against measurements on dense films and bulk glasses of oxides and oxynitrides, this method's mean error, and its root-mean-square error in a change, were: density 1% low and 5% (45 cases); Young's modulus 18% low and 21% (29 cases); index 1% high and 3% (34 cases); dielectric constant κ 3% low and 37% (76 cases); Tauc gap 13% low and 23% (31 cases, and 1 with no value). Over amorphous materials of all sorts, they were 1% high and 2% for 50 bond lengths, and 1% high and 13% for 53 coordination numbers. No formation energy or thermal conductivity was compared.", "properties": {"density": {"bar": "met", "least_change_taken_as_resolved": "12%"}, "Young's modulus": {"bar": "missed, with an error in a change of 21% (23% among films), against a bar of 11% and 64% for predicting no change", "least_change_taken_as_resolved": "26%"}, "refractive index": {"bar": "missed, with an error in a change of 4.1% among films, against a bar of 3.5% and 19% for predicting no change", "least_change_taken_as_resolved": "7%"}, "dielectric constant κ": {"bar": "missed, with an error in a change of 37% (45% among films), against a bar of 15% and 90% for predicting no change", "least_change_taken_as_resolved": "45%"}, "Tauc gap": {"bar": "missed, with an error in a change of 23%, against a bar of 9% and 39% for predicting no change", "least_change_taken_as_resolved": "26%"}, "mean bond length": {"bar": "missed, with an error in a change of 2.7% among films, against a bar of 2% and 22% for predicting no change", "least_change_taken_as_resolved": "4%"}, "mean coordination number": {"bar": "missed, with an error in a change of 13% (15% among films), against a bar of 10% and 69% for predicting no change", "least_change_taken_as_resolved": "17%"}}}, "atoms_in_the_cell": {"Al": 10, "N": 8, "O": 57, "Si": 27}, "density_g_per_cm3": 2.341, "youngs_modulus_gpa": 81.069, "mean_coordination": 3.973, "mean_bond_length_angstrom": 1.665, "formation_energy_ev_per_atom": -2.704, "static_dielectric_constant": 4.733, "refractive_index": 1.541, "tauc_gap_ev": 6.119, "bulk_modulus_gpa": 47.063, "shear_modulus_gpa": 33.419, "electronic_dielectric_constant": 2.342, "hse06_gap_between_levels_at_gamma_ev": 4.475, "failures": [], "structure_from_the_learned_potential": {"cubic_cell_side_angstrom": 11.329, "positions_angstrom": {"Al": [[8.536, 2.358, 5.344], [11.04, 0.49, 5.92], [3.617, 0.268, 8.537], [8.368, 0.747, 10.285], [11.117, 3.563, 6.046], [5.674, 5.527, 0.918], [0.565, 7.716, 1.051], [7.731, 5.092, 2.357], [4.666, 2.532, 8.307], [3.554, 2.212, 4.043]], "N": [[3.006, 1.886, 8.299], [0.146, 3.358, 1.613], [7.161, 6.436, 1.343], [6.963, 1.359, 5.222], [7.165, 1.317, 2.5], [5.183, 3.097, 3.695], [9.89, 11.121, 2.103], [2.383, 7.687, 1.66]], "O": [[6.724, 5.387, 3.935], [4.661, 9.189, 10.814], [4.808, 2.818, 10.038], [4.436, 5.498, 2.417], [8.584, 10.964, 4.302], [6.509, 10.07, 9.229], [10.83, 7.671, 6.43], [3.905, 5.683, 7.683], [1.143, 0.723, 6.825], [5.14, 7.813, 8.641], [1.249, 3.376, 6.864], [1.433, 9.346, 6.069], [4.31, 6.198, 0.107], [5.076, 1.731, 0.933], [9.283, 6.934, 11.048], [2.052, 5.118, 0.873], [11.053, 4.993, 10.682], [6.257, 5.82, 6.487], [9.397, 2.109, 3.543], [2.021, 9.508, 10.516], [2.481, 7.444, 8.894], [6.147, 10.085, 4.477], [3.609, 8.027, 6.552], [4.248, 5.144, 5.094], [7.66, 1.924, 11.278], [0.11, 0.424, 4.219], [10.968, 9.135, 0.841], [1.169, 9.774, 2.87], [2.463, 2.64, 2.844], [5.348, 0.736, 8.089], [6.585, 3.917, 1.372], [8.096, 3.983, 5.543], [9.932, 6.562, 8.593], [0.357, 9.085, 8.458], [8.586, 6.561, 5.999], [9.309, 10.8, 10.828], [5.285, 3.536, 7.093], [6.943, 7.862, 10.477], [10.042, 2.014, 6.163], [8.356, 8.958, 1.111], [7.911, 0.885, 8.664], [3.813, 10.553, 5.72], [3.203, 10.351, 1.326], [0.994, 0.773, 1.703], [11.22, 3.763, 4.32], [3.12, 10.026, 8.109], [3.738, 0.286, 10.418], [2.514, 2.336, 0.265], [4.66, 0.665, 3.732], [3.096, 2.043, 5.622], [11.21, 6.237, 1.625], [10.441, 4.952, 6.729], [10.343, 10.326, 6.508], [7.255, 10.499, 6.776], [3.794, 9.294, 3.498], [0.463, 7.408, 10.459], [9.25, 4.471, 2.622]], "Si": [[0.398, 4.906, 0.874], [3.395, 10.12, 11.097], [9.619, 9.974, 0.857], [5.809, 8.714, 9.775], [9.961, 6.416, 6.932], [1.374, 8.437, 9.491], [4.583, 10.427, 4.325], [0.014, 9.141, 6.85], [7.939, 7.553, 0.385], [3.173, 6.22, 1.263], [6.622, 2.227, 1.127], [2.098, 2.026, 6.905], [2.936, 9.506, 6.583], [10.45, 6.398, 10.099], [10.414, 3.44, 3.014], [6.08, 1.687, 3.814], [5.095, 4.757, 3.785], [0.225, 11.143, 2.766], [1.546, 2.289, 1.605], [4.871, 4.984, 6.614], [7.509, 5.447, 5.568], [7.262, 10.998, 5.25], [6.762, 11.233, 8.13], [2.623, 9.23, 2.372], [8.747, 0.655, 3.007], [3.788, 7.256, 7.965], [3.973, 1.91, 11.061]]}}, "structure_relaxed_by_dft": {"cubic_cell_side_angstrom": 11.334, "positions_angstrom": {"Al": [[8.554, 2.364, 5.332], [11.053, 0.502, 5.914], [3.62, 0.274, 8.539], [8.408, 0.786, 10.285], [11.134, 3.581, 6.034], [5.675, 5.524, 0.913], [0.558, 7.716, 1.061], [7.726, 5.09, 2.351], [4.68, 2.53, 8.319], [3.565, 2.198, 4.044]], "N": [[3.007, 1.897, 8.307], [0.151, 3.352, 1.607], [7.153, 6.44, 1.347], [6.971, 1.368, 5.234], [7.171, 1.321, 2.504], [5.183, 3.096, 3.696], [9.894, 11.115, 2.11], [2.38, 7.693, 1.65]], "O": [[6.719, 5.386, 3.938], [4.662, 9.189, 10.843], [4.82, 2.815, 10.049], [4.435, 5.5, 2.421], [8.602, 10.988, 4.322], [6.475, 10.074, 9.225], [10.823, 7.686, 6.442], [3.903, 5.675, 7.696], [1.139, 0.741, 6.832], [5.126, 7.802, 8.668], [1.275, 3.393, 6.829], [1.439, 9.347, 6.084], [4.312, 6.19, 0.097], [5.082, 1.706, 0.935], [9.285, 6.942, 11.065], [2.054, 5.113, 0.867], [11.045, 4.99, 10.688], [6.258, 5.818, 6.493], [9.409, 2.11, 3.545], [2.022, 9.519, 10.516], [2.463, 7.45, 8.891], [6.163, 10.093, 4.478], [3.619, 8.023, 6.561], [4.242, 5.144, 5.101], [7.665, 1.936, 11.28], [0.123, 0.433, 4.219], [10.978, 9.139, 0.835], [1.171, 9.775, 2.875], [2.456, 2.627, 2.859], [5.351, 0.75, 8.092], [6.57, 3.916, 1.371], [8.096, 3.983, 5.534], [9.924, 6.564, 8.604], [0.349, 9.103, 8.469], [8.589, 6.557, 6.003], [9.305, 10.816, 10.834], [5.289, 3.533, 7.099], [6.95, 7.878, 10.486], [10.066, 2.03, 6.143], [8.362, 8.964, 1.123], [7.922, 0.882, 8.669], [3.825, 10.54, 5.711], [3.192, 10.369, 1.328], [0.988, 0.766, 1.7], [11.206, 3.792, 4.312], [3.131, 10.037, 8.109], [3.749, 0.284, 10.417], [2.523, 2.326, 0.274], [4.666, 0.666, 3.737], [3.121, 2.015, 5.63], [11.219, 6.23, 1.635], [10.461, 4.964, 6.737], [10.355, 10.345, 6.503], [7.252, 10.506, 6.785], [3.815, 9.298, 3.48], [0.459, 7.411, 10.47], [9.243, 4.454, 2.587]], "Si": [[0.4, 4.902, 0.873], [3.397, 10.128, 11.105], [9.624, 9.978, 0.853], [5.802, 8.717, 9.791], [9.961, 6.424, 6.942], [1.363, 8.443, 9.502], [4.599, 10.428, 4.317], [0.013, 9.155, 6.859], [7.937, 7.559, 0.397], [3.172, 6.221, 1.256], [6.624, 2.226, 1.13], [2.111, 2.034, 6.906], [2.948, 9.505, 6.588], [10.446, 6.405, 10.113], [10.415, 3.441, 3.0], [6.09, 1.693, 3.826], [5.088, 4.756, 3.789], [0.221, 11.143, 2.768], [1.547, 2.28, 1.608], [4.868, 4.982, 6.619], [7.505, 5.448, 5.561], [7.272, 11.012, 5.261], [6.762, 11.24, 8.142], [2.626, 9.233, 2.369], [8.752, 0.655, 3.005], [3.781, 7.249, 7.979], [3.982, 1.9, 11.069]]}}, "run_times": ["melt and quench on the learned potential PET-MAD-S 1.6 (with VASP's single points, to correct its pressure), 6 runs (97 to 102 atoms): 6,839 to 7,960 s each on 4 vCPUs (AMD EPYC).", "r²SCAN+rVV10 relaxation in VASP, 6 runs (97 to 102 atoms): 303 to 1,054 s each on 16 vCPUs (AMD EPYC, Intel Xeon).", "r²SCAN response to a field in VASP, 4 runs (97 to 102 atoms): 682 to 2,407 s each on 16 vCPUs (AMD EPYC, Intel Xeon).", "r²SCAN response to a field in VASP (again, by damped steps, as the Born charges had missed their sum rule), 2 runs (102 atoms): 2,057 to 2,162 s each on 16 vCPUs (AMD EPYC).", "r²SCAN+rVV10 force constants in VASP, 4 runs (97 to 102 atoms): 551 to 771 s each on 16 vCPUs (AMD EPYC, Intel Xeon).", "r²SCAN+rVV10 elastic constants in VASP, 6 runs (97 to 102 atoms): 564 to 1,145 s each on 16 vCPUs (AMD EPYC, Intel Xeon).", "HSE06 levels in VASP, 4 runs (97 to 102 atoms): 154 to 241 s each on 16 vCPUs (AMD EPYC).", "r²SCAN optical spectrum in VASP, 4 runs (97 to 102 atoms): 500 to 697 s each on 16 vCPUs (AMD EPYC)."]}